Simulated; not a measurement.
{"formula": "CsMo3O9", "space_group": "C2/m", "property": "magnetic ground state among collinear orders", "method": {"name": "r²SCAN+U (U = 2.7 eV on Mo)", "program": "dft", "known_error": "On oxides and halides with a U in our tests, it told rightly whether a magnet has a net moment or is an antiferromagnet in 158 of 184, missed measured ordered moments by 0.3 μB on average, and gave an order to 10 of 11 that really have none. Its competing phases and elements may have used any of our builds. Put on one zero, their energies agreed within 0.13 meV per atom in nine of ten, but about one magnetic run in fifty ended in another state."}, "notes": ["The moments are spins alone, and a site's is that within a sphere whose radius is about 0.4 of its atom's shortest bond.", "A label such as Mo2 counts that element's sites, in the structure's order.", "A real form can lie above another if it is made at high pressure or temperature. DFT can also misrank two forms, as r²SCAN puts rutile above anatase, and hcp Co above bcc."], "caution": "Some of these results are doubtful; see the notes after them.", "values": {"magnetic_order": "antiferromagnetic", "kind_of_order_is_decided_in_this_method": true, "net_moment_μB_per_formula_unit": 0.0, "site_moments_μB": {"Mo2": [0.18, -0.18], "O2": [0.09, -0.09], "O7": [0.04, -0.04]}, "list_of_orders": [{"order": "spins opposed in none of the Mo2–Mo2 pairs at 3.54 Å, none at 3.67 Å, all at 3.79 Å, none at 4.00 Å and none at 6.94 Å", "energy_meV_per_magnetic_atom": -77}, {"order": "the ground state's order (spins opposed in all of the Mo2–Mo2 pairs at 3.54 Å, none at 3.67 Å, all at 3.79 Å, none at 4.00 Å and all at 6.94 Å)", "energy_meV_per_magnetic_atom": -77}, {"order": "spins opposed in none of the Mo2–Mo2 pairs at 3.54 Å, none at 3.67 Å, all at 3.79 Å, none at 4.00 Å and all at 6.94 Å", "energy_meV_per_magnetic_atom": -77}, {"order": "spins opposed in none of the Mo2–Mo2 pairs at 3.54 Å, all at 3.67 Å, none at 3.79 Å, all at 4.00 Å and all at 6.94 Å", "energy_meV_per_magnetic_atom": -52}, {"order": "parallel spins", "energy_meV_per_magnetic_atom": 0}]}, "structure": {"cell": {"a": 16.443, "b": 7.68, "c": 6.435, "beta": 94.21}, "sites": [["Cs", "4i", 0.1987, 0, 0.8253], ["Mo", "4i", 0.3911, 0, 0.3525], ["Mo", "8j", 0.0531, 0.2394, 0.2702], ["O", "4g", 0, 0.2451, 0], ["O", "4i", 0.0322, 0, 0.2959], ["O", "4i", 0.2997, 0, 0.4605], ["O", "4i", 0.3669, 0, 0.0908], ["O", "4i", 0.4647, 0, 0.6915], ["O", "8j", 0.0731, 0.2643, 0.5913], ["O", "8j", 0.1519, 0.2315, 0.2195]], "relaxed_in": "r²SCAN+U (U = 2.7 eV on Mo)", "starting_structure": "a measured one from the Crystallography Open Database"}, "ground_state": {"method": "r²SCAN+U", "program": "dft", "energy_above_hull_meV_per_atom": 34}, "notes_on_the_results": {"notes": ["By their coarse meshes of k-points, the list's energies can be several meV off.", "The crystal lies 34 meV per atom above another structure of this formula, one from our own calculations in space group P2_1.", "Spins are opposed in all of the Mo2–Mo2 pairs at 3.54 Å and in none at 3.68 Å. The spins form alternating (001) layers, 3.0 to 3.5 Å apart. The pairs that O bridges at over 140° are Mo–O–Mo at 3.68 Å (156°) and 4.00 Å (158°), all parallel; and Mo–O–Mo at 3.77 Å (177°), all opposed.", "This is the lowest state found from 11 collinear starts. The list's distances and energies, per magnetic atom, are from rougher runs with fewer k-points, on the structure relaxed from parallel spins. With the two compared states relaxed and with the full k-points, this state lies 92 meV per magnetic atom below parallel spins. The list leaves out further states, from −29 up. In the list, the state at 0 is a metal. The atoms that count as magnetic here are 2/3 of the Mo.", "Where a spin is spread over several atoms, as here, the gap in r²SCAN+U was mostly from a tenth to nearly all of HSE06's in our tests."]}}